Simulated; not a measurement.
{"formula": "Zn4B6O12S", "space_group": "I-43m", "property": "core-level binding energy in X-ray photoemission", "of": {"line": "Zn 2p3/2"}, "method": {"name": "HSE06 without the valence electrons' spin–orbit coupling, with a core electron taken out of one atom in a supercell of 92 atoms, and the valence electrons relaxed (ΔSCF)", "program": "dft", "known_error": "In our tests without moments, this calculation in HSE06 put 15 measured lines of elements past Ti too low by 0.4 to 2.8 eV, so only differences between one element's crystals should be set against measurements."}, "notes": ["The hole leaves the supercell charged. The DFT code adds 0.66 eV for its periodic images, with the electrons' permittivity of 3.3 that it gives in r²SCAN.", "Counted from the valence band's top, an energy tells as much of that top as of the atom's charge, and a spectrum that is counted from the Fermi level would lie higher.", "The energies are the calculation's own, with no measured line to set their scale. In the supercell, the DFT code's search for a lower state of the electrons was off. Satellites, vibrations and surfaces are left out.", "The remaining notes are on the crystal's structure and ground state.", "The gap in r²SCAN is typically 20 to 30% too narrow, by our tests."], "values": {"binding_energy_from_the_valence_band_top_eV": 1016.38, "counted_from": "the valence band's top"}, "structure": {"cell": {"a": 7.622}, "sites": [["Zn", "8c", 0.1711, 0.1711, 0.1711], ["B", "12d", 0.25, 0.5, 0], ["O", "24g", 0.1429, 0.1429, 0.425], ["S", "2a", 0, 0, 0]], "relaxed_in": "r²SCAN", "starting_structure": "a measured one from the Crystallography Open Database"}, "ground_state": {"method": "r²SCAN", "program": "dft", "energy_above_hull_meV_per_atom": 0, "magnetic_order": "none"}, "notes_on_the_results": {"notes": ["The same calculation in plain r²SCAN gives 1022.41 eV. Part of that difference is the core's own, and alike in all of the element's crystals."]}, "run_times": {"this_property": ["HSE06 single point (23 atoms, 32 k-points): 21 s on 16 vCPUs (AMD EPYC).", "r²SCAN DFPT permittivity and Born charges with their ground state (23 atoms, 4×4×4 k-mesh): 33 s on 16 vCPUs (Intel Xeon).", "pydefect, image-charge correction: 2 s on 4 vCPUs (AMD EPYC).", "HSE06 ΔSCF core-level binding energy from a ground state and a spin-polarised core-hole run (92 atoms, 2×2×2 k-mesh): 7.6 min on 32 vCPUs (AMD EPYC).", "r²SCAN single point (23 atoms, 32 k-points): 7 s on 4 vCPUs (Intel Xeon).", "r²SCAN ΔSCF core-level binding energy from a ground state and a spin-polarised core-hole run (92 atoms, 2×2×2 k-mesh): 34 s on 16 vCPUs (AMD EPYC).", "Together these used 4.5 vCPU-hours."]}}